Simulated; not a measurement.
{"formula": "Sc2Co3Ga4", "space_group": "Fmmm", "property": "magnetic moments under pressure", "method": {"name": "r²SCAN, from cells of slightly less and more volume with the shape and atoms relaxed, at 0 K", "program": "dft", "known_error": "In our tests of r²SCAN on three strongly magnetic metals, the net moment's fall with pressure was within 12% of the measured one in two of them, but three times too small in YFe₂, and in 29 crystals whose d ln m/d ln V was 1 or more, another meta-GGA found no magnetic order in half, and typically differed by a factor of two in the rest."}, "notes": ["The remaining notes are on the crystal's structure and ground state.", "r²SCAN puts the magnetic metals Cr, Fe and Co too low in energy beside many of their compounds, so one that has been made can seem unstable, most of all where that element is among its competing phases.", "r²SCAN can give a metal moments that are too large, or that the real one lacks, and can choose the wrong order."], "values": {"log_moment_slope_with_log_volume": 1.26, "hydrostatic_bulk_modulus_GPa": 115}, "structure": {"cell": {"a": 5.076, "b": 8.535, "c": 12.407}, "sites": [["Sc", "8i", 0, 0, 0.3789], ["Co", "4a", 0, 0, 0], ["Co", "8e", 0.25, 0.25, 0], ["Ga", "16m", 0, 0.1635, 0.1677]], "relaxed_in": "r²SCAN", "starting_structure": "a calculated one from the Alexandria database"}, "ground_state": {"method": "r²SCAN", "program": "dft", "energy_above_hull_meV_per_atom": 78, "magnetic_order": "antiferromagnetic"}, "notes_on_the_results": {"notes": ["With 2% less and more volume (steps of 0.02 in ln V), and the shape and atoms relaxed, in the same magnetic order, the pressure changes by +2.41 and −2.20 GPa, which is a bulk modulus of 115 GPa. Each 1% of volume changes a by 0.38%, b by 0.31% and c by 0.31%.", "The integral of the spin density's size, which is 0.64 μB per atom, changes by −2.50% when squeezed and by +2.53% when stretched, so d ln m/d ln V is 1.26."]}, "run_times": {"this_property": ["r²SCAN relaxation in a fixed cell, 6 runs (18 atoms, 384 k-points, spin-polarised): from 96 s (2 steps) to 2.5 min (3 steps) on 16 vCPUs (Intel Xeon), summing to 12 min."]}}